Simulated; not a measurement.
{"formula": "Ag2AlSbS4", "space_group": "P1", "property": "elastic stiffness", "method": {"name": "r²SCAN, from the stresses under strains of about 1% with the atoms relaxed, at 0 K", "program": "dft", "known_error": "In our tests of r²SCAN on semiconductors and insulators without moments, the bulk modulus was typically 6% from the measured one (167 crystals), and the shear modulus 4%, mostly too high (57)."}, "notes": ["The constants are the independent ones, in Voigt's notation, with x along a and y in the plane of a and b.", "The first three moduli are a polycrystal's, as Hill's means of Reuss's and Voigt's bounds, and they give the sound speeds and the Debye temperature. The hydrostatic bulk modulus is a single crystal's, in the limit of zero pressure. The minimum conductivity is Cahill's estimate of what vibrations alone would carry in the same solid fully disordered, at high temperature, and isn't the crystal's.", "An elastically stable crystal can still have unstable vibrations.", "The values leave out spin–orbit coupling.", "The remaining notes are on the crystal's structure and ground state.", "r²SCAN puts Cu's and Ag's filled d levels too high, so such a compound's gap is typically 0.6 to 1.1 eV too narrow, and can close."], "caution": "The crystal's structure or ground state is in some doubt; see the notes after the results.", "values": {"bulk_modulus_GPa": 44.5, "shear_modulus_GPa": 13.6, "young_modulus_GPa": 37.0, "poisson_ratio": 0.36, "elastically_stable": true, "elastic_constants_GPa": {"C11": 46.3, "C12": 43.0, "C13": 39.3, "C22": 68.4, "C23": 45.7, "C33": 73.2, "C44": 23.7, "C55": 15.3, "C66": 18.9, "C14": 7.6, "C15": -5.0, "C16": -4.2, "C24": 10.0, "C25": -4.8, "C26": -11.9, "C34": 5.6, "C35": -6.1, "C36": -5.1, "C45": -2.9, "C46": 0.7, "C56": -0.8}, "density_g_per_cm3": 4.48, "hydrostatic_bulk_modulus_GPa": 39.7, "bulk_modulus_bounds_GPa": [39.7, 49.3], "shear_modulus_bounds_GPa": [11.6, 15.6], "universal_anisotropy_index": 1.9, "bulk_over_shear_modulus": 3.27, "young_moduli_along_x_y_z_GPa": [16.1, 22.6, 36.4], "linear_compressibilities_along_x_y_z_per_TPa": [17.4, 4.6, 3.23], "longitudinal_sound_speed_km_per_s": 3.74, "transverse_sound_speed_km_per_s": 1.74, "mean_sound_speed_km_per_s": 1.96, "debye_temperature_K": 206, "minimum_lattice_thermal_conductivity_W_per_m_K": 0.5}, "structure": {"cell": {"a": 5.236, "b": 6.054, "c": 6.689, "alpha": 107.03, "beta": 114.08, "gamma": 91.05}, "sites": [["Ag", "1a", 0, 0, 0], ["Ag", "1a", 0.1955, 0.7366, 0.4715], ["Al", "1a", 0.7228, 0.2646, 0.52], ["Sb", "1a", 0.5446, 0.5144, 1.0092], ["S", "1a", 0.0645, 0.5931, 0.7588], ["S", "1a", 0.3604, 0.3904, 0.2597], ["S", "1a", 0.5554, 1.1181, 0.7234], ["S", "1a", 0.8178, 0.9659, 0.2942]], "relaxed_in": "r²SCAN", "starting_structure": "a calculated one from the Alexandria database"}, "ground_state": {"method": "r²SCAN", "program": "dft", "energy_above_hull_meV_per_atom": 92, "magnetic_order": "none"}, "notes_on_the_results": {"notes": ["The remaining notes are on the crystal's structure and ground state.", "The crystal's relaxation moved far from the starting structure."]}, "run_times": {"this_property": ["r²SCAN relaxation in a fixed cell for the elastic constants, 13 runs (8 atoms, 120 k-points): from 17 s (6 steps) to 28 s (8 steps) on 16 vCPUs, summing to 4.7 min."]}}